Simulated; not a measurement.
{"title": "The residual resistivity of WSi2 (C11b) with C on sites of Si, 5.8 for each 100 of all its sites, which is 9% of its Si sites", "composition, at.%": {"W": 33.3, "Si": 60.8, "C": 5.8}, "the perfect crystal": "WSi2 (C11b), I4/mmm (139)", "series": ["The residual resistivity of WSi2 (C11b) with C on sites of Si", "The residual resistivity of WSi2 (C11b) with defects, about 6 for each 100 of all the crystal's sites", "The residual resistivity of silicides with C on sites of Si, about 6 for each 100 of all the crystal's sites"], "method": "The Kubo–Greenwood formula, summed by our own script on the levels and velocities of plane-wave PAW DFT in VASP 6.6.1, in r²SCAN, PBEsol and LDA, all on structures that PBEsol relaxed at 520 eV on 2×2×2 k-points. Each method has one self-consistent run on each cell, on 8 other inequivalent k-points, at 400 eV, with a Gaussian smearing of 0.1 eV and the PBE PAW datasets C, Si and W. The runs have no spin, and no moments were tried. A periodic cell conducts perfectly by itself, so each one's conductivity, as a mean over directions, was summed with an added scattering rate η of 0.1 to 0.5 eV (a Lorentzian's half width), and fitted to 1/(ρ + aη) + cη. The result is the cells' mean ρ, and the extrapolation is our own. The atoms are at rest, so it leaves out phonons, as well as grain boundaries, surfaces, spin–orbit coupling and localisation beyond the cell.", "structures found by": "Three supercells of different shapes each had 63 W and 126 Si sites. In each, 11 random Si atoms were replaced by C. Each cell was shaken and relaxed on the learned potential PET-MAD, and PBEsol then relaxed its atoms and its cell. The disorder is frozen in, and wasn't annealed. We didn't calculate whether the crystal would hold so much, or would hold it in this form, so a real film may instead have other defects, clusters or a second phase.", "our tests": "We compared about 680 of our results with about 3 defects for each 100 sites, in PBEsol, with the dilute limit by another method and program, which they needn't match exactly. In hosts with ample carriers, about 530 defects with no spin gave a median of 0.99 times that limit, with four fifths between 0.78 and 1.22 times, and all between 0.3 and 2.5. Another 70 weak scatterers, whose limit is under 5 µΩ·cm, gave 0.8 to 2.3 times, and 34 that were run with spin 0.2 to 1.9. In semimetals and other hosts with few carriers, 46 gave 0.1 to 3.3 times. That leaves out the cases that we call unresolved and ten whose guests lay in another place, and no larger amount was compared. The functionals share these errors, so their spread is no bound on them.", "lab check": "This method narrowly passed its lab check on crystals. r²SCAN (or PBEsol, for three with moments) was off by a factor of 1.32 on average, where our limit for passing is 1.35, against the measured residual resistivities of 21 crystals with 2 to 26% of vacancies or solutes. It gave 0.6 to 1.3 times the measured value, but 3.5 times for one nitride whose perfect crystal is unstable. It put in the right order all ten pairs that differ only in amount, and whose measured values differ by over 20%. None had interstitials or exchanged atoms, and none was of NiAl, TiN, Ru, Mo, Rh or Ir.", "doubts": ["Some of these results are doubtful; see the notes after them."], "results": {"r²SCAN": {"the residual resistivity, in µΩ·cm": 75.9, "the same from each cell alone, µΩ·cm": [43.8, 123, 60.5], "the same from η of 0.2 to 0.6 eV, µΩ·cm": 106, "the same for the perfect crystal, which should give zero, µΩ·cm": 1.3, "states at the Fermi level, per eV and atom": 0.15, "the perfect crystal's states there": 0.069}, "PBEsol": {"the residual resistivity, in µΩ·cm": 77.8, "the same from each cell alone, µΩ·cm": [40.2, 125, 68.1], "the same from η of 0.2 to 0.6 eV, µΩ·cm": 103, "the same for the perfect crystal, which should give zero, µΩ·cm": 1.2, "states at the Fermi level, per eV and atom": 0.19, "the perfect crystal's states there": 0.073}, "LDA": {"the residual resistivity, in µΩ·cm": 77.0, "the same from each cell alone, µΩ·cm": [39.3, 124, 67.6], "the same from η of 0.2 to 0.6 eV, µΩ·cm": 102, "the same for the perfect crystal, which should give zero, µΩ·cm": 1.2, "states at the Fermi level, per eV and atom": 0.19, "the perfect crystal's states there": 0.074}}, "the methods' range, as % of their mean": 2, "the resistivity over the number of defects for each 100 of all the sites, µΩ·cm": {"r²SCAN": 13, "PBEsol": 13, "LDA": 13}, "each element's rough share of the states at the Fermi level within the atoms' spheres, in r²SCAN, %": {"W": 81, "Si": 15, "C": 4}, "the relaxed cells, in PBEsol": {"density, g/cm³": 10.0, "the perfect crystal's density, g/cm³": 9.95, "swelling over the perfect crystal with as many sites, % by volume (unsure by 0.5 points or more)": -1.8, "the largest principal strain of any cell against the perfect crystal, at equal volumes, % (unsure by up to 2 points)": 1.6, "rms move of the atoms from their sites, Å": 0.19, "shortest and typical distance from an atom of the first element to the nearest of the second, Å": {"C–C": [1.41, 3.19], "C–W": [2.16, 2.24], "C–Si": [1.93, 2.09], "W–W": [2.96, 3.12], "W–Si": [2.44, 2.57], "Si–Si": [2.5, 2.58]}}, "the first cell": {"vectors, Å": [[-11.073, 4.752, 3.922], [6.327, 9.497, 7.851], [1.577, 7.899, -11.754]], "atoms, Å": [["C", -0.02, 6.3, -3.17], ["C", -3.33, 9.79, -5.25], ["C", -3.17, 12.63, -4.68], ["C", -1.6, 7.96, -0.83], ["C", -7.93, 11.04, -0.71], ["C", 1.57, 11.06, 0.79], ["C", -4.75, 17.4, -0.75], ["C", 1.59, 11.11, 8.5], ["C", 3.19, 12.69, 3.11], ["C", -3.13, 6.29, -3.18], ["C", -7.91, 7.93, -0.69], ["Si", 1.57, 7.89, -9.13], ["Si", 1.63, 7.83, -6.52], ["Si", -1.66, 10.99, -9.14], ["Si", -1.64, 11.09, -6.5], ["Si", -1.58, 4.89, -1.37], ["Si", -1.61, 4.73, 1.3], ["Si", 0.01, 6.27, -5.3], ["Si", 1.57, 11.05, -9.13], ["Si", 1.56, 11.04, -6.53], ["Si", 1.47, 4.83, -1.31], ["Si", 1.56, 4.75, 1.31], ["Si", -6.31, 12.62, -5.22], ["Si", -6.39, 12.58, -2.6], ["Si", -6.33, 6.33, 2.62], ["Si", -4.7, 14.17, -6.52], ["Si", -4.71, 7.87, -1.33], ["Si", -4.75, 7.92, 1.3], ["Si", -3.06, 9.36, -2.58], ["Si", -3.19, 12.62, -2.55], ["Si", -3.16, 6.33, 2.61], ["Si", -1.64, 14.17, -6.52], ["Si", -1.57, 7.95, 1.37], ["Si", -0.05, 9.44, -5.2], ["Si", -0.09, 9.39, -2.58], ["Si", -0.03, 12.63, -5.22], ["Si", -0.02, 12.64, -2.62], ["Si", -0.01, 6.33, 2.62], ["Si", -0.01, 6.32, 5.22], ["Si", 1.5, 7.86, -1.32], ["Si", 1.57, 7.92, 1.31], ["Si", 3.16, 9.47, -5.23], ["Si", 3.13, 9.46, -2.62], ["Si", 3.15, 12.63, -5.22], ["Si", 3.15, 12.63, -2.6], ["Si", 3.16, 6.34, 2.62], ["Si", 4.79, 14.18, -6.52], ["Si", -7.92, 11.07, 1.39], ["Si", -6.32, 15.79, -5.21], ["Si", -6.28, 15.85, -2.6], ["Si", -6.33, 9.5, 2.63], ["Si", -6.33, 9.49, 5.23], ["Si", -4.75, 11.01, -1.31], ["Si", -4.75, 11.06, 1.31], ["Si", -3.17, 15.8, -5.22], ["Si", -3.22, 15.86, -2.6], ["Si", -3.16, 9.5, 2.64], ["Si", -3.16, 9.5, 5.23], ["Si", -1.59, 11.06, -1.31], ["Si", -1.57, 11.07, 1.32], ["Si", -0.01, 15.8, -5.21], ["Si", 0.01, 15.83, -2.61], ["Si", 0.09, 9.58, 2.61], ["Si", 0.01, 9.5, 5.22], ["Si", 1.54, 11.03, -1.36], ["Si", 3.17, 15.8, -5.21], ["Si", 3.17, 15.82, -2.61], ["Si", 3.12, 9.55, 2.59], ["Si", 3.17, 9.5, 5.22], ["Si", 4.73, 11.06, -1.29], ["Si", 4.7, 11.13, 1.33], ["Si", 4.74, 7.92, 6.53], ["Si", 6.3, 15.83, -2.61], ["Si", -6.34, 12.67, 2.63], ["Si", -6.35, 12.69, 5.22], ["Si", -4.77, 14.21, -1.3], ["Si", -4.76, 14.23, 1.31], ["Si", -4.75, 17.4, 1.37], ["Si", -4.74, 11.1, 6.54], ["Si", -3.22, 18.93, -2.6], ["Si", -3.16, 12.67, 2.63], ["Si", -3.16, 12.69, 5.23], ["Si", -1.59, 14.25, -1.3], ["Si", -1.56, 14.24, 1.29], ["Si", -1.57, 17.4, -1.29], ["Si", -1.57, 17.4, 1.3], ["Si", -1.57, 11.09, 6.54], ["Si", -1.57, 11.09, 9.14], ["Si", 0.05, 12.64, 2.6], ["Si", 0.03, 12.71, 5.22], ["Si", 1.58, 14.24, -1.29], ["Si", 1.64, 14.18, 1.34], ["Si", 1.67, 17.48, -1.3], ["Si", 1.59, 17.41, 1.33], ["Si", 1.59, 11.1, 6.43], ["Si", 3.19, 12.71, 5.3], ["Si", 4.73, 14.23, -1.29], ["Si", 4.68, 14.15, 1.32], ["Si", 4.67, 17.47, -1.29], ["Si", -1.59, 7.9, -6.47], ["Si", 4.74, 11.1, 6.55], ["Si", -0.02, 9.48, -10.44], ["Si", 6.34, 12.68, 2.61], ["Si", -0.02, 3.19, -2.61], ["Si", -4.75, 14.29, 6.55], ["Si", -4.75, 14.26, 9.15], ["Si", -3.16, 15.82, 2.62], ["Si", -3.09, 15.9, 5.24], ["Si", -1.59, 20.55, -1.29], ["Si", -7.91, 11.06, -6.54], ["Si", -1.56, 14.26, 6.53], ["Si", -7.89, 4.74, 1.3], ["Si", 0.04, 15.81, 2.62], ["Si", -0.03, 15.91, 5.24], ["Si", -4.67, 10.99, -9.16], ["Si", -4.68, 11.1, -6.5], ["Si", -4.67, 4.87, -1.32], ["Si", -4.73, 4.77, 1.31], ["Si", -3.15, 6.35, -5.29], ["Si", -3.17, 18.99, 2.62], ["Si", -9.38, 9.47, -2.59], ["Si", -9.5, 6.33, 2.62], ["Si", -9.48, 6.32, 5.22], ["Si", -7.94, 7.93, 1.39], ["Si", -6.3, 9.49, -5.24], ["Si", -6.38, 9.46, -2.61], ["W", 6.31, 9.49, 7.84], ["W", -3.2, 3.13, 0.02], ["W", -1.62, 4.73, -3.93], ["W", -0.02, 6.3, -7.85], ["W", -0.02, 3.18, 0.0], ["W", 1.58, 4.78, -3.92], ["W", -7.9, 4.74, 3.9], ["W", -6.38, 6.4, -0.02], ["W", -4.64, 7.92, -3.93], ["W", -3.16, 9.48, -7.67], ["W", -4.75, 4.75, 3.85], ["W", -3.12, 6.4, 0.03], ["W", -1.52, 7.71, -3.86], ["W", 0.0, 9.47, -7.81], ["W", -0.02, 12.63, -7.84], ["W", -0.08, 6.4, 0.04], ["W", 1.58, 7.81, -3.92], ["W", -7.89, 14.23, -3.91], ["W", 3.16, 12.64, -7.83], ["W", 3.15, 6.34, 0.02], ["W", -7.9, 11.05, -3.98], ["W", -7.92, 7.92, 3.94], ["W", -6.41, 9.49, -0.03], ["W", -4.65, 11.01, -3.97], ["W", -4.75, 7.92, 3.91], ["W", -3.12, 9.46, -0.01], ["W", -1.68, 11.03, -3.97], ["W", -1.58, 7.92, 3.95], ["W", -0.02, 9.49, 0.01], ["W", 1.54, 11.03, -3.92], ["W", 1.59, 7.93, 3.94], ["W", 3.09, 9.52, 0.01], ["W", -6.31, 15.84, 0.0], ["W", 4.74, 7.94, 3.91], ["W", -6.38, 12.59, -0.02], ["W", -4.72, 14.15, -3.92], ["W", -6.33, 9.49, 7.78], ["W", -4.75, 11.09, 3.92], ["W", -3.17, 12.65, 0.02], ["W", -1.63, 14.18, -3.92], ["W", -3.15, 9.5, 7.84], ["W", -1.56, 11.09, 3.93], ["W", 0.03, 12.6, 0.01], ["W", 1.57, 14.23, -3.91], ["W", 0.06, 9.55, 7.85], ["W", 1.66, 11.19, 3.92], ["W", 3.09, 12.58, -0.03], ["W", 4.78, 14.18, -3.93], ["W", 3.13, 9.54, 7.85], ["W", 4.71, 11.14, 3.91], ["W", 6.33, 12.66, 0.02], ["W", -4.75, 14.26, 3.93], ["W", -3.22, 15.85, -0.02], ["W", -3.16, 12.68, 7.85], ["W", -1.55, 14.24, 3.91], ["W", 0.02, 15.81, 0.0], ["W", 0.05, 12.66, 7.84], ["W", 1.68, 14.29, 3.94], ["W", 3.16, 15.8, 0.0], ["W", -3.22, 18.94, -0.01], ["W", -3.12, 15.9, 7.84], ["W", -1.56, 17.41, 3.84], ["W", 0.01, 18.99, 0.01]]}, "notes_on_the_results": {"doubts": ["In r²SCAN, PBEsol and LDA the cells differ so much that the value is over 15% unsure.", "In r²SCAN, PBEsol and LDA a higher range of η moves the value by over 20%.", "In r²SCAN the cells have so few levels near the Fermi level that the extrapolation is doubtful.", "The perfect crystal has few or slow carriers, which so few k-points sample poorly, so with few or weak defects the value may be off severalfold.", "In the relaxation up to 10 of a cell's atoms on sites moved by over 0.6 Å, so many of its defects may have changed their form, and the name says only how they began.", "Up to 2 of a cell's light atoms ended within 1.6 Å of another, and so are bonded to each other."]}, "run_times": ["relaxations with the learned potential PET-MAD, and not DFT, 4 runs (189 atoms): 39 to 60 s each on 4 vCPUs (AMD EPYC).", "PBEsol relaxation, in VASP, 4 runs (189 atoms): 356 to 3,922 s each on 32 vCPUs (AMD EPYC, Intel Xeon).", "r²SCAN single point with optical matrix elements, in VASP, 6 runs (189 atoms): 620 to 1,750 s each on 32 vCPUs (AMD EPYC, Intel Xeon).", "PBEsol single point with optical matrix elements, in VASP, 6 runs (189 atoms): 425 to 845 s each on 32 vCPUs (AMD EPYC, Intel Xeon).", "LDA single point with optical matrix elements, in VASP, 6 runs (189 atoms): 498 to 1,148 s each on 32 vCPUs (AMD EPYC, Intel Xeon)."]}